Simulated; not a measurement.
{"formula": "Ir2MnAl", "space_group": "P4/mmm", "property": "Mössbauer parameters", "of": {"nucleus": "193Ir"}, "method": {"name": "r²SCAN", "program": "dft", "known_error": "These runs use the DFT code's usual PAW data, as the ground state did."}, "notes": ["The hyperfine field rests on the calculated magnetic order, leaves out its orbital and dipolar parts, which can be as large, and isn't given as a value. It has hardly been tested at this nucleus, and may be several times off.", "Spin–orbit coupling is left out, which can move the gradients at and beside Ir. In our tests it moved some heavy elements' by next to nothing, and Bi's in Bi₂Se₃ by over half.", "The gradients are those of the magnetic state, whose order, uneven filling of the orbitals or slight distortion can give a site a gradient or an asymmetry that the structure's symmetry forbids.", "A range runs over a site's atoms, which the magnetic state makes differ.", "The remaining notes are on the crystal's structure and ground state.", "r²SCAN can give a metal moments that are too large, or that the real one lacks, and can choose the wrong order."], "caution": "The crystal's structure or ground state is in some doubt; see the notes after the results.", "values": {"sites": {"Ir": {"isomer_shift_mm_per_s": {"from": -0.27, "to": -0.23}, "quadrupole_splitting_mm_per_s": {"from": 0.5, "to": 1.19}, "Vzz_1e21_V_per_m2": {"from": 3.22, "to": 7.18}, "asymmetry": {"from": 0.07, "to": 0.67}, "contact_hyperfine_field_T": null}}}, "structure": {"cell": {"a": 4.274, "c": 2.987}, "sites": [["Ir", "2e", 0, 0.5, 0.5], ["Mn", "1a", 0, 0, 0], ["Al", "1c", 0.5, 0.5, 0]], "relaxed_in": "r²SCAN", "starting_structure": "a calculated one from the Open Quantum Materials Database"}, "ground_state": {"method": "r²SCAN", "program": "dft", "energy_above_hull_meV_per_atom": 21, "magnetic_order": "antiferromagnetic", "kind_of_order_is_decided_in_this_method": false}, "notes_on_the_results": {"notes": ["The parameters are for atoms at rest. Velocities are for the γ ray of 73 keV. The splitting has the sign of eQVzz, for the ground level's tabulated quadrupole moment Q of +751 mb (Stone, IAEA, INDC(NDS)-0833, 2021).", "At Ir the calculation gives a contact hyperfine field of size 0.0 to 81.2 T.", "By Löwdin's projections in the DFT code, Ir's d orbitals hold 8.17 electrons, and dxy + dx²−y² − (dxz + dyz)/2 − dz² is 0.00, with z along the axis of Vzz. These counts move charge from anions to cations, so they compare only between sites with like neighbours, and to about 0.03 electron. A positive imbalance makes Vzz more positive, but uneven p orbitals, which aren't counted, often outweigh it.", "The isomer shift is against Ir metal, from the density at the nucleus by a straight line that is fitted to the measured shifts of 7 sites. So few sites make the known error itself unsure, and five of them are complex ions, which we calculated in salts of our own choice.", "The remaining notes are on the crystal's structure and ground state.", "The magnetic order is undecided, since the lowest states are too close to rank with confidence."]}, "run_times": {"this_property": ["r²SCAN single point with electric field gradients (16 atoms, 864 k-points, spin-polarised): 73 s on 16 vCPUs (Intel Xeon).", "r²SCAN single point with electric field gradients on a coarser k-mesh as a check (16 atoms, 384 k-points, spin-polarised): 4.5 min on 4 vCPUs (Intel Xeon).", "r²SCAN single point (16 atoms, 1,024 k-points, spin-polarised): 59 s on 16 vCPUs (Intel Xeon).", "Together these used 53 vCPU-minutes."]}}